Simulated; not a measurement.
{"material": "amorphous Zr₀.₆Mg₀.₄O₁.₆ on GaN", "family": "amorphous insulators on GaN and silicon carbide", "design": {"channel": "GaN", "host": "Zr", "guest": "Mg", "share": 0.4, "nitrogen": 0}, "what": "one periodic stack of amorphous Zr₀.₆Mg₀.₄O₁.₆ and GaN(0001), with two interfaces", "formula": "Ga120Mg18Zr27H18N120O81", "method": "Quenched from the melt with the learned potential PET-MAD, and partly relaxed in r²SCAN with the channel's inner planes held. The barriers use this stack's line-up, HSE06 edges for the channel, and dielectric-dependent PBE0 edges for the vibrating glass. The channel is two mirrored halves, whose backs are capped with hydrogen and face each other across a gap.", "check_against_measurements": {"summary": "Barriers for holes were compared with 18 photoemission values from three groups, mostly of simple oxides on GaN. A change of insulator within one group's values was 0.63 eV off, against 1.03 eV for predicting no change, but among the metal oxides alone it was hardly better than predicting no change. Barriers for electrons failed the same check (1.6 eV off, no better than no change), and oxynitrides, the interface's own dipole and the other properties are unchecked.", "properties": {"barrier for holes": {"bar": "missed, with an error in a change of 0.63 eV, where 0.5 was allowed and predicting no change gives 1.03", "least_change_taken_as_resolved": "0.65 eV"}}, "failed": {"barrier for electrons": "an error in a change of 1.63 eV, against a bar of 0.50 and 1.60 for predicting no change"}}, "known_limit": "Against 12 measured cases on GaN and SiC, ten of this method's conduction edges were within about 0.8 eV, as often high as low. MgO's was about 3 eV too low, and that of an oxide of Al and Ti 1.5 eV too high. So a change in the barrier for electrons between insulators was no better than predicting none.", "caveats": ["By our own rule, a cell is partly crystallised if its cations' strongest Bragg peak is over half a perfect crystal's. Glassy ones have 0.15 to 0.4 of it, and some lie between.", "The hybrid's gaps of these glasses can miss those of real films by about 2 eV either way. Silica's is 9.9 eV against a measured 8.9 (Afanas'ev and Stesmans, 2000), and MgO's barriers on GaN are 2.3 eV for holes and 0.1 for electrons, against a measured 1.2 and 2.8 (Supardan and colleagues, 2019)."], "against_photoemission": "This very pair wasn't compared. In the check's ZrO₂ on GaN, the insulator's conduction edge over the channel's valence edge is 0.32 eV below one group's measured value, and the barrier for holes is 0.75 eV above one group's measured value. This design may miss by another amount.", "quench_ps": 14.1, "partly_crystallised": false, "strongest_bragg_peak_of_the_cations": 0.309, "barriers_ev": {"electrons": 1.612, "holes": 1.236}, "r2scan_gap_at_one_k_point_ev": 2.199, "largest_force_left_ev_angstrom": 0.073, "structure_from_learned_potential": {"lattice_angstrom": [[9.567, 5.524, 0.0], [-9.567, 5.524, 0.0], [0.0, 0.0, 46.863]], "sites_fractional": [["Ga", 0.0027, 0.5022, 0.5975], ["Ga", 0.1688, 0.836, 0.5991], ["Ga", 0.9999, 0.002, 0.6007], ["Ga", 0.1654, 0.3324, 0.5991], ["Ga", 0.3335, 0.6687, 0.5977], ["Ga", 0.3338, 0.1691, 0.5982], ["Ga", 0.5011, 0.5037, 0.5965], ["Ga", 0.6688, 0.8387, 0.5968], ["Ga", 0.5, 0.0039, 0.5983], ["Ga", 0.6691, 0.3376, 0.5976], ["Ga", 0.8371, 0.6696, 0.5987], ["Ga", 0.8337, 0.1671, 0.5988], ["N", 0.168, 0.6704, 0.5846], ["N", 0.3332, 0.0029, 0.5849], ["N", 0.1662, 0.1665, 0.5857], ["N", 0.3315, 0.5002, 0.5848], ["N", 0.5003, 0.8366, 0.5847], ["N", 0.4998, 0.3348, 0.5846], ["N", 0.6695, 0.6704, 0.5847], ["N", 0.8368, 0.0029, 0.5846], ["N", 0.6678, 0.1693, 0.5854], ["N", 0.8362, 0.5031, 0.5845], ["N", 0.003, 0.8378, 0.5857], ["N", 0.0004, 0.3339, 0.585], ["Ga", 0.1668, 0.6675, 0.5431], ["Ga", 0.333, 0.0001, 0.5433], ["Ga", 0.1662, 0.1663, 0.5437], ["Ga", 0.3325, 0.4997, 0.5431], ["Ga", 0.5, 0.8338, 0.543], ["Ga", 0.4998, 0.3331, 0.543], ["Ga", 0.6676, 0.6673, 0.543], ["Ga", 0.8346, 0.0007, 0.5432], ["Ga", 0.667, 0.1668, 0.5434], ["Ga", 0.834, 0.5007, 0.5431], ["Ga", 0.0006, 0.8345, 0.5438], ["Ga", 0.0001, 0.3332, 0.5434], ["N", 0.0, 0.5, 0.5296], ["N", 0.1667, 0.8333, 0.5296], ["N", 0.0, 0.0, 0.5296], ["N", 0.1667, 0.3333, 0.5296], ["N", 0.3333, 0.6667, 0.5296], ["N", 0.3333, 0.1667, 0.5296], ["N", 0.5, 0.5, 0.5296], ["N", 0.6667, 0.8333, 0.5296], ["N", 0.5, 0.0, 0.5296], ["N", 0.6667, 0.3333, 0.5296], ["N", 0.8333, 0.6667, 0.5296], ["N", 0.8333, 0.1667, 0.5296], ["Ga", 0.0, 0.5, 0.4879], ["Ga", 0.1667, 0.8333, 0.4879], ["Ga", 0.0, 0.0, 0.4879], ["Ga", 0.1667, 0.3333, 0.4879], ["Ga", 0.3333, 0.6667, 0.4879], ["Ga", 0.3333, 0.1667, 0.4879], ["Ga", 0.5, 0.5, 0.4879], ["Ga", 0.6667, 0.8333, 0.4879], ["Ga", 0.5, 0.0, 0.4879], ["Ga", 0.6667, 0.3333, 0.4879], ["Ga", 0.8333, 0.6667, 0.4879], ["Ga", 0.8333, 0.1667, 0.4879], ["N", 0.1667, 0.6667, 0.4742], ["N", 0.3333, 1.0, 0.4742], ["N", 0.1667, 0.1667, 0.4742], ["N", 0.3333, 0.5, 0.4742], ["N", 0.5, 0.8333, 0.4742], ["N", 0.5, 0.3333, 0.4742], ["N", 0.6667, 0.6667, 0.4742], ["N", 0.8333, 1.0, 0.4742], ["N", 0.6667, 0.1667, 0.4742], ["N", 0.8333, 0.5, 0.4742], ["N", 0.0, 0.8333, 0.4742], ["N", 1.0, 0.3333, 0.4742], ["Ga", 0.1667, 0.6667, 0.4325], ["Ga", 0.3333, 1.0, 0.4325], ["Ga", 0.1667, 0.1667, 0.4325], ["Ga", 0.3333, 0.5, 0.4325], ["Ga", 0.5, 0.8333, 0.4325], ["Ga", 0.5, 0.3333, 0.4325], ["Ga", 0.6667, 0.6667, 0.4325], ["Ga", 0.8333, 1.0, 0.4325], ["Ga", 0.6667, 0.1667, 0.4325], ["Ga", 0.8333, 0.5, 0.4325], ["Ga", 0.0, 0.8333, 0.4325], ["Ga", 1.0, 0.3333, 0.4325], ["N", 0.0, 0.5, 0.4188], ["N", 0.1667, 0.8333, 0.4188], ["N", 0.0, 0.0, 0.4188], ["N", 0.1667, 0.3333, 0.4188], ["N", 0.3333, 0.6667, 0.4188], ["N", 0.3333, 0.1667, 0.4188], ["N", 0.5, 0.5, 0.4188], ["N", 0.6667, 0.8333, 0.4188], ["N", 0.5, 0.0, 0.4188], ["N", 0.6667, 0.3333, 0.4188], ["N", 0.8333, 0.6667, 0.4188], ["N", 0.8333, 0.1667, 0.4188], ["Ga", 0.0, 0.5, 0.377], ["Ga", 0.1667, 0.8333, 0.377], ["Ga", 0.0, 0.0, 0.377], ["Ga", 0.1667, 0.3333, 0.377], ["Ga", 0.3333, 0.6667, 0.377], ["Ga", 0.3333, 0.1667, 0.377], ["Ga", 0.5, 0.5, 0.377], ["Ga", 0.6667, 0.8333, 0.377], ["Ga", 0.5, 0.0, 0.377], ["Ga", 0.6667, 0.3333, 0.377], ["Ga", 0.8333, 0.6667, 0.377], ["Ga", 0.8333, 0.1667, 0.377], ["N", 0.1667, 0.6667, 0.3634], ["N", 0.3333, 1.0, 0.3634], ["N", 0.1667, 0.1667, 0.3634], ["N", 0.3333, 0.5, 0.3634], ["N", 0.5, 0.8333, 0.3634], ["N", 0.5, 0.3333, 0.3634], ["N", 0.6667, 0.6667, 0.3634], ["N", 0.8333, 1.0, 0.3634], ["N", 0.6667, 0.1667, 0.3634], ["N", 0.8333, 0.5, 0.3634], ["N", 0.0, 0.8333, 0.3634], ["N", 1.0, 0.3333, 0.3634], ["H", 0.3333, 1.0, 0.3416], ["H", 0.1667, 0.1667, 0.3416], ["H", 0.3333, 0.5, 0.3416], ["H", 0.5, 0.8333, 0.3416], ["H", 0.6667, 0.6667, 0.3416], ["H", 0.6667, 0.1667, 0.3416], ["H", 0.8333, 0.5, 0.3416], ["H", 0.0, 0.8333, 0.3416], ["H", 1.0, 0.3333, 0.3416], ["Ga", 0.9988, 0.4973, 0.9989], ["Ga", 0.1692, 0.8355, 0.9996], ["Ga", 0.9971, 0.9986, 0.0001], ["Ga", 0.1696, 0.3348, 0.9968], ["Ga", 0.3315, 0.6666, 0.0002], ["Ga", 0.3322, 0.1657, 0.0026], ["Ga", 0.5038, 0.4992, 0.9999], ["Ga", 0.663, 0.8327, 0.9992], ["Ga", 0.4979, 0.9972, 0.9999], ["Ga", 0.6702, 0.3303, 0.9994], ["Ga", 0.8377, 0.6683, 0.0007], ["Ga", 0.8323, 0.1635, 0.0013], ["N", 0.1638, 0.6661, 0.0132], ["N", 0.3336, 0.9995, 0.0144], ["N", 0.1637, 0.1677, 0.013], ["N", 0.3354, 0.4991, 0.0125], ["N", 0.4981, 0.8316, 0.0141], ["N", 0.5035, 0.333, 0.0137], ["N", 0.6679, 0.6677, 0.0126], ["N", 0.83, 0.996, 0.0141], ["N", 0.6645, 0.163, 0.0137], ["N", 0.8343, 0.4994, 0.0137], ["N", 0.0027, 0.835, 0.0139], ["N", 0.0032, 0.3315, 0.0129], ["Ga", 0.166, 0.6666, 0.055], ["Ga", 0.3334, 0.9993, 0.0557], ["Ga", 0.1655, 0.1673, 0.0551], ["Ga", 0.333, 0.4992, 0.0547], ["Ga", 0.5, 0.8331, 0.0554], ["Ga", 0.5015, 0.3339, 0.0554], ["Ga", 0.6668, 0.6671, 0.055], ["Ga", 0.8327, 0.9992, 0.0555], ["Ga", 0.6659, 0.1661, 0.0554], ["Ga", 0.8338, 0.4998, 0.0552], ["Ga", 0.0007, 0.8337, 0.0554], ["Ga", 0.0011, 0.3335, 0.0548], ["N", 0.0, 0.5, 0.0691], ["N", 0.1667, 0.8333, 0.0691], ["N", 0.0, 0.0, 0.0691], ["N", 0.1667, 0.3333, 0.0691], ["N", 0.3333, 0.6667, 0.0691], ["N", 0.3333, 0.1667, 0.0691], ["N", 0.5, 0.5, 0.0691], ["N", 0.6667, 0.8333, 0.0691], ["N", 0.5, 0.0, 0.0691], ["N", 0.6667, 0.3333, 0.0691], ["N", 0.8333, 0.6667, 0.0691], ["N", 0.8333, 0.1667, 0.0691], ["Ga", 0.0, 0.5, 0.1108], ["Ga", 0.1667, 0.8333, 0.1108], ["Ga", 0.0, 0.0, 0.1108], ["Ga", 0.1667, 0.3333, 0.1108], ["Ga", 0.3333, 0.6667, 0.1108], ["Ga", 0.3333, 0.1667, 0.1108], ["Ga", 0.5, 0.5, 0.1108], ["Ga", 0.6667, 0.8333, 0.1108], ["Ga", 0.5, 0.0, 0.1108], ["Ga", 0.6667, 0.3333, 0.1108], ["Ga", 0.8333, 0.6667, 0.1108], ["Ga", 0.8333, 0.1667, 0.1108], ["N", 0.1667, 0.6667, 0.1245], ["N", 0.3333, 1.0, 0.1245], ["N", 0.1667, 0.1667, 0.1245], ["N", 0.3333, 0.5, 0.1245], ["N", 0.5, 0.8333, 0.1245], ["N", 0.5, 0.3333, 0.1245], ["N", 0.6667, 0.6667, 0.1245], ["N", 0.8333, 1.0, 0.1245], ["N", 0.6667, 0.1667, 0.1245], ["N", 0.8333, 0.5, 0.1245], ["N", 0.0, 0.8333, 0.1245], ["N", 1.0, 0.3333, 0.1245], ["Ga", 0.1667, 0.6667, 0.1663], ["Ga", 0.3333, 1.0, 0.1663], ["Ga", 0.1667, 0.1667, 0.1663], ["Ga", 0.3333, 0.5, 0.1663], ["Ga", 0.5, 0.8333, 0.1663], ["Ga", 0.5, 0.3333, 0.1663], ["Ga", 0.6667, 0.6667, 0.1663], ["Ga", 0.8333, 1.0, 0.1663], ["Ga", 0.6667, 0.1667, 0.1663], ["Ga", 0.8333, 0.5, 0.1663], ["Ga", 0.0, 0.8333, 0.1663], ["Ga", 1.0, 0.3333, 0.1663], ["N", 0.0, 0.5, 0.1799], ["N", 0.1667, 0.8333, 0.1799], ["N", 0.0, 0.0, 0.1799], ["N", 0.1667, 0.3333, 0.1799], ["N", 0.3333, 0.6667, 0.1799], ["N", 0.3333, 0.1667, 0.1799], ["N", 0.5, 0.5, 0.1799], ["N", 0.6667, 0.8333, 0.1799], ["N", 0.5, 0.0, 0.1799], ["N", 0.6667, 0.3333, 0.1799], ["N", 0.8333, 0.6667, 0.1799], ["N", 0.8333, 0.1667, 0.1799], ["Ga", 0.0, 0.5, 0.2217], ["Ga", 0.1667, 0.8333, 0.2217], ["Ga", 0.0, 0.0, 0.2217], ["Ga", 0.1667, 0.3333, 0.2217], ["Ga", 0.3333, 0.6667, 0.2217], ["Ga", 0.3333, 0.1667, 0.2217], ["Ga", 0.5, 0.5, 0.2217], ["Ga", 0.6667, 0.8333, 0.2217], ["Ga", 0.5, 0.0, 0.2217], ["Ga", 0.6667, 0.3333, 0.2217], ["Ga", 0.8333, 0.6667, 0.2217], ["Ga", 0.8333, 0.1667, 0.2217], ["N", 0.1667, 0.6667, 0.2353], ["N", 0.3333, 1.0, 0.2353], ["N", 0.1667, 0.1667, 0.2353], ["N", 0.3333, 0.5, 0.2353], ["N", 0.5, 0.8333, 0.2353], ["N", 0.5, 0.3333, 0.2353], ["N", 0.6667, 0.6667, 0.2353], ["N", 0.8333, 1.0, 0.2353], ["N", 0.6667, 0.1667, 0.2353], ["N", 0.8333, 0.5, 0.2353], ["N", 0.0, 0.8333, 0.2353], ["N", 1.0, 0.3333, 0.2353], ["H", 0.3333, 1.0, 0.2571], ["H", 0.1667, 0.1667, 0.2571], ["H", 0.3333, 0.5, 0.2571], ["H", 0.5, 0.8333, 0.2571], ["H", 0.6667, 0.6667, 0.2571], ["H", 0.6667, 0.1667, 0.2571], ["H", 0.8333, 0.5, 0.2571], ["H", 0.0, 0.8333, 0.2571], ["H", 1.0, 0.3333, 0.2571], ["Zr", 0.1586, 0.6569, 0.6648], ["O", 0.7041, 0.3406, 0.9605], ["Mg", 0.8314, 0.9742, 0.8411], ["O", 0.3405, 0.8321, 0.6827], ["Mg", 0.8412, 0.5074, 0.6591], ["O", 0.0125, 0.4318, 0.9071], ["O", 0.4354, 0.9663, 0.738], ["Mg", 0.5271, 0.8951, 0.8056], ["O", 0.8895, 0.8889, 0.91], ["O", 0.2083, 0.2268, 0.7222], ["O", 0.5153, 0.6993, 0.6863], ["O", 0.4878, 0.1925, 0.6888], ["Zr", 0.4705, 0.8198, 0.9346], ["Zr", 0.8443, 0.3084, 0.9356], ["Zr", 0.458, 0.8247, 0.7183], ["Zr", 0.9757, 0.2707, 0.8737], ["Zr", 0.4525, 0.6002, 0.7711], ["O", 0.1478, 0.7386, 0.7841], ["Mg", 0.2804, 0.9222, 0.7666], ["O", 0.1715, 0.9233, 0.8479], ["O", 0.9823, 0.5839, 0.7454], ["O", 0.4397, 0.4189, 0.8968], ["Zr", 0.8399, 0.4475, 0.8193], ["O", 0.9972, 0.0042, 0.641], ["O", 0.6453, 0.8446, 0.9594], ["O", 0.669, 0.8478, 0.6366], ["O", 0.1752, 0.837, 0.6394], ["Zr", 0.364, 0.3341, 0.9381], ["O", 0.416, 0.9358, 0.9069], ["O", 0.1686, 0.0024, 0.6821], ["O", 0.8507, 0.6718, 0.961], ["O", 0.6889, 0.2936, 0.7961], ["Mg", 0.6727, 0.1845, 0.6971], ["O", 0.6875, 0.0466, 0.779], ["Zr", 0.1486, 0.5707, 0.77], ["O", 0.9871, 0.1669, 0.6845], ["O", 0.3496, 0.635, 0.9087], ["O", 0.9061, 0.1697, 0.9112], ["Mg", 0.4144, 0.2944, 0.7249], ["O", 0.1752, 0.8665, 0.9599], ["Mg", 0.4987, 0.8364, 0.6556], ["O", 0.8025, 0.7431, 0.7462], ["O", 0.7469, 0.2451, 0.737], ["Mg", 0.1744, 0.5171, 0.938], ["O", 0.4638, 0.5017, 0.7312], ["O", 0.375, 0.7047, 0.7894], ["O", 0.039, 0.3788, 0.7375], ["O", 0.1731, 0.0098, 0.9121], ["O", 0.6632, 0.4495, 0.8404], ["O", 0.2554, 0.4457, 0.7674], ["Zr", 0.1604, 0.1743, 0.6694], ["Zr", 0.8129, 0.0041, 0.6662], ["O", 0.5224, 0.4815, 0.9595], ["Zr", 0.3405, 0.0269, 0.9339], ["O", 0.0104, 0.5055, 0.637], ["O", 0.8061, 0.8229, 0.6843], ["O", 0.8579, 0.6305, 0.8035], ["Mg", 0.0787, 0.0709, 0.7441], ["Mg", 0.7035, 0.5039, 0.9446], ["O", 0.3641, 0.1998, 0.8212], ["O", 0.4233, 0.006, 0.7953], ["O", 0.1092, 0.9257, 0.7566], ["O", 0.9766, 0.4101, 0.7927], ["Mg", 0.5668, 0.128, 0.7642], ["Mg", 0.9465, 0.552, 0.8895], ["Zr", 0.3685, 0.5308, 0.8765], ["O", 0.3457, 0.3592, 0.6808], ["O", 0.1734, 0.4907, 0.6834], ["Mg", 0.755, 0.9079, 0.7682], ["O", 0.1797, 0.3968, 0.8638], ["Zr", 0.343, 0.0087, 0.6651], ["O", 0.4827, 0.9214, 0.8451], ["Mg", 0.6754, 0.683, 0.6531], ["Mg", 0.9096, 0.4319, 0.7187], ["O", 0.3239, 0.6721, 0.9613], ["Zr", 0.0392, 0.9336, 0.8752], ["Zr", 0.6057, 0.0391, 0.8781], ["O", 0.6423, 0.9901, 0.6883], ["O", 0.4732, 0.249, 0.7599], ["Zr", 0.5201, 0.328, 0.7994], ["O", 0.1649, 0.3256, 0.6387], ["O", 0.3406, 0.1738, 0.6392], ["O", 0.8388, 0.6737, 0.6379], ["O", 0.587, 0.7804, 0.7436], ["O", 0.6983, 0.2287, 0.9011], ["O", 0.0154, 0.745, 0.8988], ["O", 0.4696, 0.9769, 0.9606], ["Zr", 0.5919, 0.3362, 0.8858], ["O", 0.5258, 0.6293, 0.8498], ["O", 0.7839, 0.1153, 0.8534], ["Zr", 0.2275, 0.4223, 0.7216], ["O", 0.2086, 0.3594, 0.9558], ["O", 0.5041, 0.5136, 0.6363], ["O", 0.6669, 0.3631, 0.6364], ["O", 0.6441, 0.9182, 0.9066], ["O", 0.0019, 0.6611, 0.6824], ["O", 0.5187, 0.1614, 0.8615], ["Zr", 0.6955, 0.6617, 0.8293], ["Zr", 0.656, 0.6733, 0.7138], ["O", 0.3326, 0.6681, 0.6372], ["O", 0.967, 0.9761, 0.9611], ["Zr", 0.8645, 0.2245, 0.7671], ["O", 0.8246, 0.1521, 0.9619], ["O", 0.011, 0.0953, 0.8621], ["O", 0.001, 0.4724, 0.9602], ["O", 0.9279, 0.0856, 0.7595], ["O", 0.8373, 0.3519, 0.6821], ["O", 0.5527, 0.5271, 0.7949], ["O", 0.9183, 0.4277, 0.8551], ["Mg", 0.9905, 0.8274, 0.6639], ["O", 0.6572, 0.5246, 0.6856], ["Zr", 1.0, 0.8265, 0.9363], ["Zr", 0.8208, 0.9895, 0.9344], ["Zr", 0.5189, 0.3592, 0.6613], ["O", 0.7565, 0.487, 0.9057], ["O", 0.4797, 0.9951, 0.6375], ["Zr", 0.9623, 0.7269, 0.7661], ["Zr", 0.3654, 0.0231, 0.8353], ["Mg", 0.3365, 0.5082, 0.657], ["O", 0.4585, 0.2261, 0.9176], ["Mg", 0.9835, 0.3293, 0.6601], ["O", 0.7018, 0.8325, 0.8074], ["O", 0.8398, 0.1568, 0.6378], ["O", 0.2921, 0.6442, 0.733], ["O", 0.8535, 0.8099, 0.8513], ["O", 0.3285, 0.1709, 0.9633]]}, "structure_after_r2scan": {"lattice_angstrom": [[9.567, 5.524, 0.0], [-9.567, 5.524, 0.0], [0.0, 0.0, 46.863]], "sites_fractional": [["Ga", 0.0009, 0.5004, 0.5978], ["Ga", 0.1674, 0.8345, 0.5994], ["Ga", 0.9983, 0.0002, 0.6006], ["Ga", 0.1639, 0.331, 0.5992], ["Ga", 0.3318, 0.6669, 0.598], ["Ga", 0.3325, 0.1674, 0.5984], ["Ga", 0.4993, 0.5019, 0.5969], ["Ga", 0.6673, 0.8372, 0.5971], ["Ga", 0.4987, 0.0023, 0.5987], ["Ga", 0.6677, 0.3364, 0.598], ["Ga", 0.8357, 0.6681, 0.599], ["Ga", 0.8322, 0.1655, 0.5992], ["N", 0.1665, 0.6688, 0.5848], ["N", 0.332, 0.0014, 0.5851], ["N", 0.165, 0.1651, 0.5857], ["N", 0.3303, 0.4989, 0.5849], ["N", 0.4989, 0.8351, 0.5848], ["N", 0.4985, 0.3336, 0.5847], ["N", 0.668, 0.6689, 0.5849], ["N", 0.8354, 0.0015, 0.5847], ["N", 0.6665, 0.1681, 0.5855], ["N", 0.8349, 0.5018, 0.5847], ["N", 0.0017, 0.8362, 0.5858], ["N", 0.9989, 0.3325, 0.5851], ["Ga", 0.1666, 0.6673, 0.5433], ["Ga", 0.3329, 1.0, 0.5434], ["Ga", 0.1661, 0.1662, 0.5438], ["Ga", 0.3324, 0.4996, 0.5433], ["Ga", 0.4997, 0.8337, 0.5432], ["Ga", 0.4996, 0.333, 0.5431], ["Ga", 0.6674, 0.6672, 0.5432], ["Ga", 0.8345, 0.0006, 0.5433], ["Ga", 0.6669, 0.1668, 0.5436], ["Ga", 0.8338, 0.5006, 0.5432], ["Ga", 0.0005, 0.8342, 0.5439], ["Ga", 0.9999, 0.3331, 0.5435], ["N", 0.0, 0.5, 0.5296], ["N", 0.1667, 0.8333, 0.5296], ["N", 0.0, 0.0, 0.5296], ["N", 0.1667, 0.3333, 0.5296], ["N", 0.3333, 0.6667, 0.5296], ["N", 0.3333, 0.1667, 0.5296], ["N", 0.5, 0.5, 0.5296], ["N", 0.6667, 0.8333, 0.5296], ["N", 0.5, 0.0, 0.5296], ["N", 0.6667, 0.3333, 0.5296], ["N", 0.8333, 0.6667, 0.5296], ["N", 0.8333, 0.1667, 0.5296], ["Ga", 0.0, 0.5, 0.4879], ["Ga", 0.1667, 0.8333, 0.4879], ["Ga", 0.0, 0.0, 0.4879], ["Ga", 0.1667, 0.3333, 0.4879], ["Ga", 0.3333, 0.6667, 0.4879], ["Ga", 0.3333, 0.1667, 0.4879], ["Ga", 0.5, 0.5, 0.4879], ["Ga", 0.6667, 0.8333, 0.4879], ["Ga", 0.5, 0.0, 0.4879], ["Ga", 0.6667, 0.3333, 0.4879], ["Ga", 0.8333, 0.6667, 0.4879], ["Ga", 0.8333, 0.1667, 0.4879], ["N", 0.1667, 0.6667, 0.4742], ["N", 0.3333, 1.0, 0.4742], ["N", 0.1667, 0.1667, 0.4742], ["N", 0.3333, 0.5, 0.4742], ["N", 0.5, 0.8333, 0.4742], ["N", 0.5, 0.3333, 0.4742], ["N", 0.6667, 0.6667, 0.4742], ["N", 0.8333, 1.0, 0.4742], ["N", 0.6667, 0.1667, 0.4742], ["N", 0.8333, 0.5, 0.4742], ["N", 0.0, 0.8333, 0.4742], ["N", 1.0, 0.3333, 0.4742], ["Ga", 0.1667, 0.6667, 0.4325], ["Ga", 0.3333, 1.0, 0.4325], ["Ga", 0.1667, 0.1667, 0.4325], ["Ga", 0.3333, 0.5, 0.4325], ["Ga", 0.5, 0.8333, 0.4325], ["Ga", 0.5, 0.3333, 0.4325], ["Ga", 0.6667, 0.6667, 0.4325], ["Ga", 0.8333, 1.0, 0.4325], ["Ga", 0.6667, 0.1667, 0.4325], ["Ga", 0.8333, 0.5, 0.4325], ["Ga", 0.0, 0.8333, 0.4325], ["Ga", 1.0, 0.3333, 0.4325], ["N", 0.0, 0.5, 0.4188], ["N", 0.1667, 0.8333, 0.4188], ["N", 0.0, 0.0, 0.4188], ["N", 0.1667, 0.3333, 0.4188], ["N", 0.3333, 0.6667, 0.4188], ["N", 0.3333, 0.1667, 0.4188], ["N", 0.5, 0.5, 0.4188], ["N", 0.6667, 0.8333, 0.4188], ["N", 0.5, 0.0, 0.4188], ["N", 0.6667, 0.3333, 0.4188], ["N", 0.8333, 0.6667, 0.4188], ["N", 0.8333, 0.1667, 0.4188], ["Ga", 0.0, 0.5, 0.377], ["Ga", 0.1667, 0.8333, 0.377], ["Ga", 0.0, 0.0, 0.377], ["Ga", 0.1667, 0.3333, 0.377], ["Ga", 0.3333, 0.6667, 0.377], ["Ga", 0.3333, 0.1667, 0.377], ["Ga", 0.5, 0.5, 0.377], ["Ga", 0.6667, 0.8333, 0.377], ["Ga", 0.5, 0.0, 0.377], ["Ga", 0.6667, 0.3333, 0.377], ["Ga", 0.8333, 0.6667, 0.377], ["Ga", 0.8333, 0.1667, 0.377], ["N", 0.1667, 0.6667, 0.3634], ["N", 0.3333, 1.0, 0.3634], ["N", 0.1667, 0.1667, 0.3634], ["N", 0.3333, 0.5, 0.3634], ["N", 0.5, 0.8333, 0.3634], ["N", 0.5, 0.3333, 0.3634], ["N", 0.6667, 0.6667, 0.3634], ["N", 0.8333, 1.0, 0.3634], ["N", 0.6667, 0.1667, 0.3634], ["N", 0.8333, 0.5, 0.3634], ["N", 0.0, 0.8333, 0.3634], ["N", 1.0, 0.3333, 0.3634], ["H", 0.3333, 1.0, 0.3416], ["H", 0.1667, 0.1667, 0.3416], ["H", 0.3333, 0.5, 0.3416], ["H", 0.5, 0.8333, 0.3416], ["H", 0.6667, 0.6667, 0.3416], ["H", 0.6667, 0.1667, 0.3416], ["H", 0.8333, 0.5, 0.3416], ["H", 0.0, 0.8333, 0.3416], ["H", 1.0, 0.3333, 0.3416], ["Ga", 0.9993, 0.4974, 0.9991], ["Ga", 0.1696, 0.8359, 0.9996], ["Ga", 0.9975, 0.9987, 0.0003], ["Ga", 0.1697, 0.335, 0.9972], ["Ga", 0.332, 0.6669, 0.0005], ["Ga", 0.3326, 0.1659, 0.0027], ["Ga", 0.5037, 0.4991, 0.9999], ["Ga", 0.6635, 0.8333, 0.9994], ["Ga", 0.4981, 0.9973, 1.0], ["Ga", 0.671, 0.3308, 0.9996], ["Ga", 0.8381, 0.6685, 0.0008], ["Ga", 0.8328, 0.1639, 0.0015], ["N", 0.1643, 0.6667, 0.0133], ["N", 0.334, 0.9998, 0.0144], ["N", 0.1641, 0.1678, 0.0132], ["N", 0.336, 0.4994, 0.0128], ["N", 0.4988, 0.8322, 0.0142], ["N", 0.504, 0.3332, 0.0138], ["N", 0.6682, 0.6679, 0.0127], ["N", 0.8305, 0.9965, 0.0142], ["N", 0.6649, 0.1633, 0.0138], ["N", 0.8349, 0.4999, 0.0139], ["N", 0.0031, 0.8352, 0.014], ["N", 0.0033, 0.3316, 0.0132], ["Ga", 0.1659, 0.6667, 0.055], ["Ga", 0.3334, 0.9994, 0.0557], ["Ga", 0.1655, 0.1674, 0.0551], ["Ga", 0.3333, 0.4994, 0.0548], ["Ga", 0.5, 0.8334, 0.0554], ["Ga", 0.5014, 0.3338, 0.0554], ["Ga", 0.6669, 0.6672, 0.0549], ["Ga", 0.8327, 0.9992, 0.0555], ["Ga", 0.666, 0.1662, 0.0553], ["Ga", 0.8339, 0.4999, 0.0552], ["Ga", 0.0008, 0.8337, 0.0554], ["Ga", 0.0013, 0.3335, 0.0549], ["N", 0.0, 0.5, 0.0691], ["N", 0.1667, 0.8333, 0.0691], ["N", 0.0, 0.0, 0.0691], ["N", 0.1667, 0.3333, 0.0691], ["N", 0.3333, 0.6667, 0.0691], ["N", 0.3333, 0.1667, 0.0691], ["N", 0.5, 0.5, 0.0691], ["N", 0.6667, 0.8333, 0.0691], ["N", 0.5, 0.0, 0.0691], ["N", 0.6667, 0.3333, 0.0691], ["N", 0.8333, 0.6667, 0.0691], ["N", 0.8333, 0.1667, 0.0691], ["Ga", 0.0, 0.5, 0.1108], ["Ga", 0.1667, 0.8333, 0.1108], ["Ga", 0.0, 0.0, 0.1108], ["Ga", 0.1667, 0.3333, 0.1108], ["Ga", 0.3333, 0.6667, 0.1108], ["Ga", 0.3333, 0.1667, 0.1108], ["Ga", 0.5, 0.5, 0.1108], ["Ga", 0.6667, 0.8333, 0.1108], ["Ga", 0.5, 0.0, 0.1108], ["Ga", 0.6667, 0.3333, 0.1108], ["Ga", 0.8333, 0.6667, 0.1108], ["Ga", 0.8333, 0.1667, 0.1108], ["N", 0.1667, 0.6667, 0.1245], ["N", 0.3333, 1.0, 0.1245], ["N", 0.1667, 0.1667, 0.1245], ["N", 0.3333, 0.5, 0.1245], ["N", 0.5, 0.8333, 0.1245], ["N", 0.5, 0.3333, 0.1245], ["N", 0.6667, 0.6667, 0.1245], ["N", 0.8333, 1.0, 0.1245], ["N", 0.6667, 0.1667, 0.1245], ["N", 0.8333, 0.5, 0.1245], ["N", 0.0, 0.8333, 0.1245], ["N", 1.0, 0.3333, 0.1245], ["Ga", 0.1667, 0.6667, 0.1663], ["Ga", 0.3333, 1.0, 0.1663], ["Ga", 0.1667, 0.1667, 0.1663], ["Ga", 0.3333, 0.5, 0.1663], ["Ga", 0.5, 0.8333, 0.1663], ["Ga", 0.5, 0.3333, 0.1663], ["Ga", 0.6667, 0.6667, 0.1663], ["Ga", 0.8333, 1.0, 0.1663], ["Ga", 0.6667, 0.1667, 0.1663], ["Ga", 0.8333, 0.5, 0.1663], ["Ga", 0.0, 0.8333, 0.1663], ["Ga", 1.0, 0.3333, 0.1663], ["N", 0.0, 0.5, 0.1799], ["N", 0.1667, 0.8333, 0.1799], ["N", 0.0, 0.0, 0.1799], ["N", 0.1667, 0.3333, 0.1799], ["N", 0.3333, 0.6667, 0.1799], ["N", 0.3333, 0.1667, 0.1799], ["N", 0.5, 0.5, 0.1799], ["N", 0.6667, 0.8333, 0.1799], ["N", 0.5, 0.0, 0.1799], ["N", 0.6667, 0.3333, 0.1799], ["N", 0.8333, 0.6667, 0.1799], ["N", 0.8333, 0.1667, 0.1799], ["Ga", 0.0, 0.5, 0.2217], ["Ga", 0.1667, 0.8333, 0.2217], ["Ga", 0.0, 0.0, 0.2217], ["Ga", 0.1667, 0.3333, 0.2217], ["Ga", 0.3333, 0.6667, 0.2217], ["Ga", 0.3333, 0.1667, 0.2217], ["Ga", 0.5, 0.5, 0.2217], ["Ga", 0.6667, 0.8333, 0.2217], ["Ga", 0.5, 0.0, 0.2217], ["Ga", 0.6667, 0.3333, 0.2217], ["Ga", 0.8333, 0.6667, 0.2217], ["Ga", 0.8333, 0.1667, 0.2217], ["N", 0.1667, 0.6667, 0.2353], ["N", 0.3333, 1.0, 0.2353], ["N", 0.1667, 0.1667, 0.2353], ["N", 0.3333, 0.5, 0.2353], ["N", 0.5, 0.8333, 0.2353], ["N", 0.5, 0.3333, 0.2353], ["N", 0.6667, 0.6667, 0.2353], ["N", 0.8333, 1.0, 0.2353], ["N", 0.6667, 0.1667, 0.2353], ["N", 0.8333, 0.5, 0.2353], ["N", 0.0, 0.8333, 0.2353], ["N", 1.0, 0.3333, 0.2353], ["H", 0.3333, 1.0, 0.2571], ["H", 0.1667, 0.1667, 0.2571], ["H", 0.3333, 0.5, 0.2571], ["H", 0.5, 0.8333, 0.2571], ["H", 0.6667, 0.6667, 0.2571], ["H", 0.6667, 0.1667, 0.2571], ["H", 0.8333, 0.5, 0.2571], ["H", 0.0, 0.8333, 0.2571], ["H", 1.0, 0.3333, 0.2571], ["Zr", 0.155, 0.6527, 0.6651], ["O", 0.7068, 0.3419, 0.9609], ["Mg", 0.8287, 0.9714, 0.8411], ["O", 0.3362, 0.8285, 0.6831], ["Mg", 0.8373, 0.5046, 0.6597], ["O", 0.0108, 0.4321, 0.9075], ["O", 0.4335, 0.9604, 0.7384], ["Mg", 0.5233, 0.891, 0.8061], ["O", 0.8892, 0.8884, 0.9103], ["O", 0.2073, 0.2247, 0.7243], ["O", 0.5112, 0.6954, 0.6864], ["O", 0.4841, 0.1891, 0.689], ["Zr", 0.471, 0.8178, 0.9349], ["Zr", 0.8454, 0.3082, 0.9359], ["Zr", 0.4548, 0.8194, 0.7183], ["Zr", 0.972, 0.2698, 0.874], ["Zr", 0.4492, 0.5977, 0.7711], ["O", 0.1427, 0.7301, 0.7847], ["Mg", 0.2768, 0.9129, 0.7669], ["O", 0.169, 0.919, 0.8484], ["O", 0.9789, 0.5764, 0.7459], ["O", 0.4337, 0.4115, 0.8967], ["Zr", 0.8374, 0.4445, 0.8196], ["O", 0.9952, 0.0015, 0.6409], ["O", 0.6457, 0.8445, 0.9599], ["O", 0.6657, 0.8442, 0.6368], ["O", 0.1726, 0.8346, 0.6395], ["Zr", 0.3613, 0.3316, 0.9382], ["O", 0.4139, 0.931, 0.9075], ["O", 0.1665, 0.9999, 0.6822], ["O", 0.8506, 0.6707, 0.9613], ["O", 0.6859, 0.2895, 0.7969], ["Mg", 0.6681, 0.1804, 0.6976], ["O", 0.6839, 0.0428, 0.78], ["Zr", 0.144, 0.5627, 0.7705], ["O", 0.985, 0.1621, 0.6846], ["O", 0.3517, 0.6289, 0.9096], ["O", 0.9114, 0.1722, 0.912], ["Mg", 0.4121, 0.2901, 0.7253], ["O", 0.1748, 0.8662, 0.9601], ["Mg", 0.4949, 0.832, 0.6558], ["O", 0.7967, 0.7319, 0.7463], ["O", 0.7434, 0.2391, 0.7376], ["Mg", 0.175, 0.5163, 0.9381], ["O", 0.4619, 0.4983, 0.7314], ["O", 0.3727, 0.7008, 0.7902], ["O", 0.0358, 0.3718, 0.7385], ["O", 0.173, 0.0096, 0.9123], ["O", 0.6614, 0.446, 0.8408], ["O", 0.2531, 0.4416, 0.7678], ["Zr", 0.1561, 0.1694, 0.6686], ["Zr", 0.809, 0.0004, 0.6666], ["O", 0.5204, 0.478, 0.9598], ["Zr", 0.3408, 0.0266, 0.9339], ["O", 0.0064, 0.5017, 0.6373], ["O", 0.8031, 0.8204, 0.6844], ["O", 0.8538, 0.6259, 0.8035], ["Mg", 0.0827, 0.0733, 0.7477], ["Mg", 0.7022, 0.503, 0.9447], ["O", 0.3655, 0.1988, 0.8219], ["O", 0.4189, 0.0011, 0.7957], ["O", 0.1062, 0.9206, 0.7579], ["O", 0.9737, 0.4038, 0.7937], ["Mg", 0.5633, 0.1232, 0.7648], ["Mg", 0.9436, 0.5508, 0.8895], ["Zr", 0.3662, 0.5269, 0.8766], ["O", 0.3401, 0.3529, 0.6812], ["O", 0.1699, 0.4879, 0.6839], ["Mg", 0.7509, 0.9053, 0.7692], ["O", 0.1758, 0.3948, 0.8643], ["Zr", 0.3394, 0.0044, 0.6652], ["O", 0.4808, 0.9198, 0.8456], ["Mg", 0.6716, 0.679, 0.6535], ["Mg", 0.9056, 0.4226, 0.7196], ["O", 0.3243, 0.6719, 0.9618], ["Zr", 0.0368, 0.9321, 0.8753], ["Zr", 0.603, 0.0377, 0.8785], ["O", 0.6401, 0.9869, 0.6887], ["O", 0.4719, 0.2456, 0.7601], ["Zr", 0.5186, 0.3261, 0.7994], ["O", 0.1619, 0.3229, 0.6387], ["O", 0.3376, 0.1705, 0.6392], ["O", 0.8357, 0.6714, 0.6381], ["O", 0.586, 0.7781, 0.7437], ["O", 0.7021, 0.2302, 0.9008], ["O", 0.0135, 0.743, 0.8996], ["O", 0.4692, 0.976, 0.9609], ["Zr", 0.589, 0.335, 0.8859], ["O", 0.5272, 0.627, 0.851], ["O", 0.7812, 0.1118, 0.8541], ["Zr", 0.2246, 0.4166, 0.7222], ["O", 0.209, 0.3587, 0.9568], ["O", 0.4998, 0.51, 0.6367], ["O", 0.6636, 0.3613, 0.6367], ["O", 0.6452, 0.9205, 0.9074], ["O", 0.0003, 0.6599, 0.6825], ["O", 0.5095, 0.1541, 0.8635], ["Zr", 0.6934, 0.6585, 0.8295], ["Zr", 0.6534, 0.669, 0.7141], ["O", 0.3289, 0.664, 0.6375], ["O", 0.9657, 0.9745, 0.9616], ["Zr", 0.8611, 0.2195, 0.768], ["O", 0.8239, 0.1512, 0.9622], ["O", 0.008, 0.0925, 0.8624], ["O", 0.0021, 0.4703, 0.9607], ["O", 0.9268, 0.0817, 0.762], ["O", 0.8341, 0.3481, 0.6827], ["O", 0.5476, 0.5243, 0.7953], ["O", 0.9143, 0.4244, 0.8555], ["Mg", 0.9878, 0.8243, 0.664], ["O", 0.6538, 0.5204, 0.6856], ["Zr", 0.9993, 0.8258, 0.9365], ["Zr", 0.8218, 0.9903, 0.9346], ["Zr", 0.5145, 0.355, 0.6616], ["O", 0.7525, 0.4866, 0.9058], ["O", 0.4771, 0.9914, 0.6377], ["Zr", 0.9596, 0.7209, 0.7663], ["Zr", 0.3622, 0.0195, 0.8356], ["Mg", 0.3324, 0.504, 0.6575], ["O", 0.4643, 0.228, 0.9193], ["Mg", 0.9798, 0.3257, 0.6603], ["O", 0.6977, 0.8295, 0.8083], ["O", 0.8372, 0.1538, 0.638], ["O", 0.2912, 0.6398, 0.7338], ["O", 0.8511, 0.8069, 0.8516], ["O", 0.3259, 0.169, 0.9636]]}, "definitions": "The barrier for holes is the channel's valence edge less the insulator's, and that for electrons is the insulator's conduction edge less the channel's. By our own rule, the glass's valence edge passes over one filled level for every 20 anions, which in oxides usually puts it 0.2 to 0.7 eV under the highest, and with nitrogen can put it further. Its conduction edge passes over up to as many empty levels that are spread over fewer than ten atoms.", "run_times": ["r²SCAN and HSE06 on the channel's crystal (4 atoms): 11 s on 16 vCPUs (Intel Xeon).", "melt, quench and vibrations of the glass with PET-MAD, 6 runs (104 atoms): 2,075 to 2,590 s each on 4 vCPUs (AMD EPYC).", "r²SCAN relaxation of the glass in the DFT code, 6 runs (104 atoms): 105 to 315 s each on 16 vCPUs (AMD EPYC, Intel Xeon).", "levels of the glass in the DFT code, once with HSE06 and twice with dielectric-dependent PBE0, 6 runs (104 atoms): 206 to 474 s each on 16 vCPUs (AMD EPYC, Intel Xeon).", "melt and quench of the insulator on the channel with PET-MAD, 10 runs (294 atoms): 621 to 2,118 s each on 16 vCPUs (AMD EPYC, Intel Xeon).", "r²SCAN relaxation of the stack in the DFT code, 10 runs (384 atoms): 362 to 664 s each on 16 vCPUs (AMD EPYC, Intel Xeon)."]}